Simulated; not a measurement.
{"guest": "N", "face": "RhAl(110)", "about": "N in place of Al, from the face inwards. That bears on whether it gathers at the face of a growing film of RhAl, or is buried in it. The face was cut from the crystal with a = 2.99 Å, with Al and Rh outermost.", "method": "Plane-wave PAW DFT in VASP 6.6.1, with its usual datasets at 450 eV. rev-vdW-DF2 made the structures, from the proposals of the learned potential PET-MAD. RPBE, BEEF-vdW and r²SCAN+rVV10 are single points on those, with all lengths scaled to each one's own lattice. The face is an ideal one, in a small cell with no other defect, and energies are electronic unless they say otherwise. The slab is Al36Rh36, 10.7 Å thick with its lowest 24 atoms held, in a cell of 0.76 nm² by 24.1 Å. Its k-mesh is 3×3 for structures and 4×4 shifted for energies, which are extrapolated from a Gaussian smearing of 0.2 eV, and have a dipole correction. The slab's runs have no spin, and each state was tested for a magnet from one start in rev-vdW-DF2. Against rev-vdW-DF2's, lengths are +1.1% in RPBE, +0.7% in BEEF-vdW, -0.5% in r²SCAN+rVV10. The guest is counted from NH3 less 3/2 H2, in the gas, and the atom that it replaces from solid Al, which needn't be in equilibrium with this compound.", "search": "One Al atom was replaced in each of 3 of its planes. At each site, PET-MAD relaxed 32 starts up to 1.5 Å off the site, and DFT the lowest one or two that stayed within 2.4 Å of it and left the other atoms on theirs. Any structure in which whole planes of the film had slid was set aside, even if lower, since these values are for the unfaulted film. The guest may be lower between the atoms, on top of the face, or where a neighbour has filled the site, none of which is sought here, and nor is any barrier.", "known_errors": ["Our check against measurements, mostly quoted ones, had only lone atoms in pure metals, with no halogen and only two on a lattice site. It added the interstitials' zero-point energies. For the deepest H's energy against the enthalpy of solution in the bulk, in 14 cases (H), rev-vdW-DF2 was off by a mean 0.11 eV (24% of their mean size), and by 21% in the changes between them, which met our mark. The first figure is 42% in RPBE, 52% in BEEF-vdW and 23% in r²SCAN+rVV10. For the face's state against the deepest, beside the enthalpy of segregation, in 15 cases (C, S, Si and H), rev-vdW-DF2 was off by a mean 0.29 eV (23% of their mean size), and by 56% in the changes between them, which missed our mark. The first figure is 25% in RPBE, 25% in BEEF-vdW and 30% in r²SCAN+rVV10. Those on a lattice site were off by 0.70 eV (50%) and 0.75 eV (79%), against measurements that we had marked beforehand as weak.", "In random samples, the differences between a case's states and tops moved by a mean 0.01 eV (1% of their mean size) and at most 0.10 eV, in 174 cases, with two more k-points each way in rev-vdW-DF2. Lone atoms' formation energies then moved by a mean 0.01 eV (1% of their mean size) and at most 0.14 eV, in 171 cases. The Bader charges' grid wasn't tested.", "Our DFT code, a second code with its own datasets, differed on the energies between states and tops by a mean 0.02 eV (1% of their mean size) and at most 0.14 eV, in 122 cases, and in r²SCAN+rVV10 by a mean 0.02 eV (1% of their mean size) and at most 0.15 eV, in 122 cases. It didn't repeat the formation energies.", "On lattice sites, a larger slab moved those differences in rev-vdW-DF2 by a mean 0.11 eV (13% of their mean size) and at most 0.53 eV, in 18 cases, and the formation energies by a mean 0.09 eV (5% of their mean size) and at most 0.59 eV, in 20 cases.", "Between the atoms, a larger slab moved those differences in rev-vdW-DF2 by a mean 0.08 eV (4% of their mean size) and at most 0.37 eV, in 9 cases, and the formation energies by a mean 0.05 eV (4% of their mean size) and at most 0.20 eV, in 9 cases.", "With three times the starts, on the same potential, 1 of 119 states and 1 of 15 tops were new or over 0.05 eV lower."], "sites": [{"site_under_the_outermost_atoms_Å": 0.0, "the_guest_lies": "beside or over the vacancy, rather than in it", "formation_energy_eV": {"rev-vdW-DF2": 4.47, "RPBE": 4.67, "BEEF-vdW": 4.43, "r²SCAN+rVV10": 4.8, "range": "0.37 eV, 8% of their mean size", "signs": "agree"}, "energy_over_that_at_4.3_Å_eV": {"rev-vdW-DF2": -1.21, "RPBE": -1.36, "BEEF-vdW": -1.42, "r²SCAN+rVV10": -1.37, "range": "0.21 eV, 16% of their mean size", "signs": "agree"}, "in_rev-vdW-DF2": {"move_off_the_site_Å": 1.43, "height_over_the_clean_face's_outermost_atoms_Å": 0.26, "nearest_neighbours_Å": {"Al": [1.88], "Rh": [2.03, 2.03]}, "bader_charge_e": -1.19, "largest_move_of_a_film_atom_Å": 0.3, "it_and_its_neighbours_Å": "N 0.00 0.00 0.26; Al 0.62 -1.77 0.07; Rh -1.84 -0.69 -0.21; Rh 1.88 0.60 -0.22"}}, {"site_under_the_outermost_atoms_Å": 2.2, "the_guest_lies": "beside or over the vacancy, rather than in it", "formation_energy_eV": {"rev-vdW-DF2": 4.98, "RPBE": 5.4, "BEEF-vdW": 5.21, "r²SCAN+rVV10": 5.44, "range": "0.46 eV, 9% of their mean size", "signs": "agree"}, "energy_over_that_at_4.3_Å_eV": {"rev-vdW-DF2": -0.69, "RPBE": -0.63, "BEEF-vdW": -0.64, "r²SCAN+rVV10": -0.73, "range": "0.10 eV, 15% of their mean size", "signs": "agree"}, "in_rev-vdW-DF2": {"move_off_the_site_Å": 1.75, "height_over_the_clean_face's_outermost_atoms_Å": -0.91, "nearest_neighbours_Å": {"Al": [1.88], "Rh": [1.98, 1.98, 2.17, 2.18]}, "bader_charge_e": -1.22, "largest_move_of_a_film_atom_Å": 0.6, "it_and_its_neighbours_Å": "N 0.00 0.00 -0.91; Al -1.22 -0.44 0.45; Rh 0.63 1.79 -0.35; Rh 1.62 -0.98 -0.34; Rh -0.38 -1.67 -2.24; Rh -1.35 1.08 -2.25"}}, {"site_under_the_outermost_atoms_Å": 4.3, "the_guest_lies": "beside or over the vacancy, rather than in it", "formation_energy_eV": {"rev-vdW-DF2": 5.68, "RPBE": 6.03, "BEEF-vdW": 5.85, "r²SCAN+rVV10": 6.17, "range": "0.49 eV, 8% of their mean size", "signs": "agree"}, "in_rev-vdW-DF2": {"move_off_the_site_Å": 1.54, "height_over_the_clean_face's_outermost_atoms_Å": -3.25, "nearest_neighbours_Å": {"Al": [1.83], "Rh": [2.05, 2.05, 2.1, 2.1]}, "bader_charge_e": -1.22, "largest_move_of_a_film_atom_Å": 0.38, "it_and_its_neighbours_Å": "N 0.00 0.00 -3.25; Al 1.19 0.42 -1.92; Rh -0.51 -1.76 -2.32; Rh -1.50 1.04 -2.32; Rh 1.42 -1.07 -4.36; Rh 0.43 1.73 -4.35"}}], "doubts": ["Some of these results are doubtful; see the notes after them."], "notes_on_the_results": {"doubts": ["The state at 0.0 Å isn't the lowest that was found. A structure with the guest over 2.4 Å from the site lies 0.34 eV lower, in rev-vdW-DF2 on the structures' mesh, and such structures weren't sought for themselves."]}, "run_times": ["rev-vdW-DF2 single points on a crystal at several volumes in VASP, 2 runs (1 to 2 atoms): 364 to 419 s each on 16 vCPUs (AMD EPYC).", "RPBE single points on a crystal at several volumes in VASP, 2 runs (1 to 2 atoms): 19 to 27 s each on 16 vCPUs (AMD EPYC).", "BEEF-vdW single points on a crystal at several volumes in VASP, 2 runs (1 to 2 atoms): 347 to 402 s each on 16 vCPUs (AMD EPYC).", "r²SCAN+rVV10 single points on a crystal at several volumes in VASP, 2 runs (1 to 2 atoms): 100 to 111 s each on 16 vCPUs (AMD EPYC).", "a search with the learned potential PET-MAD, 4 runs (72 atoms): 40 to 70 s each on 16 vCPUs (AMD EPYC).", "rev-vdW-DF2 relaxation of a slab in VASP, with the learned potential PET-MAD choosing the steps, 7 runs (72 atoms): 937 to 1,605 s each on 16 vCPUs (AMD EPYC, Intel Xeon).", "rev-vdW-DF2 single point on a slab in VASP, with Bader's charges by critic2, 4 runs (72 atoms): 408 to 769 s each on 16 vCPUs (AMD EPYC, Intel Xeon).", "RPBE, BEEF-vdW and r²SCAN+rVV10 single points on a slab in VASP, 4 runs (72 atoms): 3,312 to 5,405 s each on 16 vCPUs (AMD EPYC, Intel Xeon).", "rev-vdW-DF2 test for spin in VASP, 4 runs (72 atoms): 3,823 to 9,857 s each on 16 vCPUs (AMD EPYC, Intel Xeon).", "rev-vdW-DF2 relaxation of a molecule, and its single points in four functionals, in VASP, 2 runs (2 to 4 atoms): 132 to 197 s each on 16 vCPUs (AMD EPYC, Intel Xeon)."]}